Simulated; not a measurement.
{"formula": "Eu2YTaO6", "space_group": "P2_1/c", "property": "Mössbauer parameters", "of": {"nucleus": "151Eu"}, "method": {"name": "r²SCAN", "program": "dft", "known_error": "In our tests its isomer shifts missed 26 measured ones by 1.3 mm/s on average, of a range of 14."}, "notes": ["The parameters are for atoms at rest. Velocities are for the γ ray of 21.54 keV. The coupling is eQVzz, for the ground level's tabulated quadrupole moment Q of +903 mb (Stone, IAEA, INDC(NDS)-0833, 2021).", "The isomer shift is against EuF₃, from the density at the nucleus by a straight line that is fitted to the measured shifts of 26 sites. It spreads the shifts of Eu(II) about half as widely again as they are measured. For Eu(III) it has held only in oxides and a fluoride. Beside Cl and Br, r²SCAN left that ion partly divalent, and its shift 4 mm/s too low. We haven't compared this nucleus's calculated couplings with measured ones.", "Spin–orbit coupling is left out, which can move the gradients at and beside Eu and Ta. In our tests it moved some heavy elements' by next to nothing, and Bi's in Bi₂Se₃ by over half.", "The gradients are those of the magnetic state, whose order, uneven filling of the orbitals or slight distortion can give a site a gradient or an asymmetry that the structure's symmetry forbids.", "The remaining notes are on the crystal's structure and ground state.", "r²SCAN can make the volume of a compound of divalent Eu 5% too small.", "r²SCAN puts europium's filled 4f states too high, so the real gap may be much wider than r²SCAN's.", "With spin–orbit coupling a gap in r²SCAN is usually too narrow, so it needn't be nearer the real one than the gap without.", "r²SCAN can choose the wrong magnetic order, or give one to a crystal that really has none."], "caution": "The crystal's structure or ground state is in some doubt; see the notes after the results.", "structure": {"cell": {"a": 5.759, "b": 5.888, "c": 10.001, "beta": 124.89}, "sites": [["Eu", "4e", 0.2625, 0.0464, 0.7497], ["Y", "2a", 0, 0, 0], ["Ta", "2d", 0.5, 0, 0.5], ["O", "4e", 0.1729, 0.029, 0.2658], ["O", "4e", 0.2702, 0.6947, 0.0472], ["O", "4e", 0.3613, 0.2235, 0.0522]], "relaxed_in": "r²SCAN", "starting_structure": "a guess, made by putting other elements into another crystal's structure, and relaxing or resizing it with learned potentials"}, "values": {"sites": {"Eu": {"isomer_shift_mm_per_s": -12.2, "quadrupole_coupling_mm_per_s": -13.52, "Vzz_1e21_V_per_m2": -10.8, "asymmetry": 0.19, "Vzz_axis": "at 53° to its shortest bond (to O)"}}}, "ground_state": {"method": "r²SCAN", "program": "dft", "energy_above_hull_meV_per_atom": 0, "magnetic_order": "antiferromagnetic"}, "notes_on_the_results": {"notes": ["No hyperfine field is given, since in our tests at Eu and Gd its contact part was 3 to 8 times the whole measured field.", "The remaining notes are on the crystal's structure and ground state.", "Learned potentials relaxed some other structures of this formula and put them higher, and DFT didn't calculate them, so one may still be lower.", "Going by its formulas, the lowest mixture of competing phases holds more trivalent Eu than the crystal does. r²SCAN binds that ion too weakly, and so puts the crystal too low against that mixture."]}, "run_times": {"this_property": ["r²SCAN single point with electric field gradients (20 atoms, 150 k-points, spin-polarised): 49 s on 16 vCPUs (AMD EPYC)."]}}